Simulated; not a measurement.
{"formula": "YCl3", "space_group": "C2/m", "property": "relaxed structure and ground state", "method": {"name": "r²SCAN", "program": "VASP 6.6.1", "in_general": "The crystal is relaxed with density functional theory in VASP, a plane-wave PAW code, using r²SCAN, a meta-GGA functional, with spin. DFT starts from a learned potential's guess (PET-MAD or PET-OMat) where that lies near the starting structure, and from the starting structure too where the guess goes far. A few collinear magnetic orders are tried wherever a moment survives, and the relaxation keeps the starting symmetry unless such an order lowers it. All this is at 0 K, for perfectly ordered crystals, without zero-point energy, spin–orbit coupling, a Hubbard U or long-range dispersion forces. VASP gives the energies, forces and stresses, and our own optimiser moves the atoms and the cell, with the stress corrected for the finite cutoff."}, "structure": {"cell": {"a": 6.928, "b": 11.963, "c": 6.582, "beta": 110.02}, "sites": [["Y", "4g", 0, 0.1665, 0], ["Cl", "4i", 0.2085, 0, 0.2417], ["Cl", "8j", 0.2399, 0.1827, 0.7625]], "relaxed_in": "r²SCAN", "starting_structure": "a measured one from the Crystallography Open Database", "before_relaxation": {"space_group": "C2/m", "cell": {"a": 6.92, "b": 11.94, "c": 6.44, "beta": 111}, "sites": [["Y", "4g", 0, 0.166, 0], ["Cl", "4i", 0.211, 0, 0.247], ["Cl", "8j", 0.229, 0.179, 0.76]]}}, "values": {"volume_Å3_per_atom": 32.03, "density_g_per_cm3": 2.53, "formation_energy_eV_per_atom": -2.621, "cohesive_energy_eV_per_atom": 4.61, "band_gap_eV": 5.32, "least_direct_gap_eV": 5.39, "magnetic_order": "none"}, "measured": ["Measured at an unlisted temperature: a = 6.920 Å, b = 11.940 Å, c = 6.440 Å and β = 111.00° (Templeton and Carter, Journal of Physical Chemistry 58, 940, 1954; COD 1528118). The relaxed volume is 3.2% larger. In the measured cell, the relaxed fractional coordinates put every atom within 0.09 Å of its measured place."], "notes_on_the_results": {"notes": ["Relaxed YCl₃: space group C2/m, 8 atoms in the primitive cell, 32.03 Å³ per atom, 2.53 g/cm³", "Neighbours: Y has 6 Cl at 2.65 Å [YCl₆ octahedron, angles 82 to 95°]. Cl1 has 2 Y at 2.65 Å (98° apart). Cl2 has 2 Y at 2.65 Å (98° apart). The shortest Y–Y distance is 3.98 Å.", "The strongest bonds, judged by their lengths, form layers, and the shortest contact between those is Cl–Cl at 3.86 Å.", "Formation energy: −2.621 eV per atom, from hcp Y (space group P6_3/mmc, ferromagnetic in r²SCAN, unlike the real metal; the moments lower it by about 40 meV per atom) and Cl₂ molecules.", "Cohesive energy: 4.61 eV per atom, from free atoms. The elements' own are Y 4.13, Cl 1.28. These all leave out spin–orbit coupling, which usually lowers a free atom's energy more than a bound one's, and so would probably lower the crystal's cohesive energy by up to about 0.04 eV per atom.", "Magnetism: no moments survive from a start with parallel spins.", "Band gap (r²SCAN): 5.32 eV, indirect, from Γ to the zone-boundary point k = (0, 1, 0). The least direct gap is 5.39 eV, at the zone-boundary point k = (0, 1, 0). Here k is in the reciprocal axes of the conventional cell."]}, "run_times": {"this_calculation": ["VASP, r²SCAN single point (8 atoms, 3×3×3 k-mesh, spin-polarised, light settings): 2.5 min on 4 vCPUs (AMD EPYC).", "The learned potential PET-OMat, finite-difference Hessian to precondition DFT's relaxation, 2 runs (8 atoms): 10 to 11 s each on 4 vCPUs (AMD EPYC).", "VASP, r²SCAN relaxation, 2 runs (8 atoms, 3 steps): 1.9 min (3×3×3 k-mesh) and 3.3 min (100 k-points) on 16 vCPUs (AMD EPYC).", "VASP, r²SCAN single point with band energies (8 atoms, 36 k-points, bands at 109 k-points): 2.3 min on 16 vCPUs (AMD EPYC).", "Together these used 2.2 vCPU-hours."]}}